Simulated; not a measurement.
{"material": "amorphous Zr₀.₈Y₀.₂O₁.₉ on Ge", "family": "amorphous insulators on silicon, germanium and other cubic channels", "design": {"channel": "Ge", "host": "Zr", "guest": "Y", "share": 0.2, "nitrogen": 0}, "what": "band alignment of amorphous Zr₀.₈Y₀.₂O₁.₉ and Ge(001), as the mean of 10 stacks", "method": "A stack is periodic, with two abrupt interfaces on Ge(001), and has no native oxide, interlayer, hydrogen or fixed charge. The insulator has just enough extra anions to take the electrons of the faces' cut bonds. The insulator was melted and quenched between the faces by the learned potential PET-MAD, with every mass set to 25 u, under restraints that keep the channel whole, its back bonds free of anions, the anions apart and the film unpolarised. Then r²SCAN relaxed it for up to about eight steps at one k-point, with the channel's inner planes held, and lined up the two sides by the potentials at their atoms. The insulator's edges are medians over 6 cells of the glass alone, which PET-MAD quenched and r²SCAN relaxed. They are from PBE0 with 1/ε∞ of exact exchange, in one snapshot of PET-MAD's zero-point and 300 K vibrations. The channel's edges are HSE06's at r²SCAN's lattice, with the valence edge raised as spin–orbit coupling raises r²SCAN's. The code is our DFT code, but for the channel's lattice and spin–orbit shift and the glass's ε∞, which are VASP's. The optical permittivity is from r²SCAN in VASP.", "check_against_measurements": {"summary": "This method failed its check, against internal photoemission from one group on 12 channels and photoemission from seven groups on silicon. Between channels, a change in the insulator's conduction edge over the channel's valence edge was 0.68 eV off (root mean square), where 0.5 was allowed and predicting no change gives 0.70. A change of insulator was 0.69 eV off for electrons, against 0.64, and 0.87 for holes, against 0.92. Without silica, both were about twice as far off as predicting no change. Against internal photoemission, the conduction edges of insulators other than silica lay 0.5 eV too low on silicon, on average, and 0.5 eV too high on germanium. Barriers for holes were 0.7 eV too high on average, and Al₂O₃'s and HfO₂'s on silicon 0.9 to 2.3 eV too high. Nine of the alloy channels weren't compared, SiGe among them. The channel's gap, which the barrier for electrons subtracts, is unchecked, as are the density, the permittivity and the bonds.", "properties": {}}, "caveats": ["The potential feels no long-range field, and it sets where the ions near the interface end up, and so the interface's dipole. Melting eight pairs again in r²SCAN moved their mean barriers by up to 0.7 eV, and the standard errors leave that out.", "A stack has a gap if r²SCAN gives it over 0.3 eV at its one k-point. The others are averaged in, and the mean is unsound if they are the majority.", "By our own rule, a cell is partly crystallised if its cations' strongest Bragg peak is over half a perfect crystal's. Glassy ones have 0.15 to 0.4 of it, and some lie between.", "The hybrid's gaps of these glasses can miss those of real films by about 2 eV either way. Silica's is 9.9 eV against a measured 8.9 (Afanas'ev and Stesmans, 2000)."], "percent_of_stacks_with_a_gap": 100.0, "channel_gap_ev": 0.618, "values": {"electron_barrier_ev": 2.213, "hole_barrier_ev": 2.762, "insulator_gap_ev": 5.593, "density_g_cm3": 5.352, "optical_permittivity": 4.465}, "standard_errors_of_sampling": {"electron_barrier_ev": 0.135, "hole_barrier_ev": 0.114, "insulator_gap_ev": 0.139, "density_g_cm3": 0.056, "optical_permittivity": 0.058}, "standard_deviation_between_stacks_ev": 0.308, "with_the_glass_edges_from": {"r2scan": {"electron_barrier_ev": 1.657, "hole_barrier_ev": 1.912}, "hse06": {"electron_barrier_ev": 2.016, "hole_barrier_ev": 2.634}, "dielectric_dependent_pbe0_at_rest": {"electron_barrier_ev": 2.288, "hole_barrier_ev": 2.889}}, "partly_crystallised_but_counted_with_the_rest": {"stacks": "0 of 10", "cells_of_the_glass": "1 of 6"}, "definitions": "The barrier for holes is the channel's valence edge less the insulator's, and that for electrons is the insulator's conduction edge less the channel's. By our own rule, the glass's valence edge passes over one filled level for every 20 anions, which in oxides usually puts it 0.2 to 0.7 eV under the highest, and with nitrogen can put it further. Its conduction edge passes over up to as many empty levels that are spread over fewer than ten atoms.", "run_times": ["r²SCAN and HSE06 on the channel's crystal in our DFT code (8 atoms): 44 s on 16 vCPUs (Intel Xeon).", "melt, quench and vibrations of the glass with PET-MAD, 6 runs (87 atoms): 726 to 2,023 s each on 4 vCPUs (AMD EPYC, Intel Xeon).", "r²SCAN relaxation of the glass in our DFT code, 6 runs (87 atoms): 100 to 357 s each on 16 vCPUs (AMD EPYC, Intel Xeon).", "levels of the glass in our DFT code, once with HSE06 and twice with dielectric-dependent PBE0, 6 runs (87 atoms): 132 to 382 s each on 16 vCPUs (AMD EPYC).", "melt and quench of the insulator on the channel with PET-MAD, 10 runs (220 atoms): 505 to 1,311 s each on 16 vCPUs (AMD EPYC, Intel Xeon).", "r²SCAN relaxation of the stack in our DFT code, 10 runs (220 atoms): 168 to 825 s each on 16 vCPUs (AMD EPYC, Intel Xeon)."]}